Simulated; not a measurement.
{"formula": "Ba6Au5Bi", "space_group": "Immm", "property": "optical response and colour of a metal", "method": {"name": "r²SCAN", "program": "dft", "known_error": "In our tests on 21 metals, its reflectance near 633 nm missed the measured one by 4 percentage points in the median, but by 19 to 28 in copper, TiN and AuAl₂, and in an earlier test by 38 in VN."}, "notes": ["The spectrum is that of independent particles, without local fields or spin–orbit coupling. The free electrons' damping isn't calculated, but taken as 0.1 eV. The transitions between bands are smeared by 0.1 eV, and their lifetimes, which would smooth peaks and dips, are left out.", "A reflectance is a flat surface's at normal incidence, and the colour is that of its mirror reflection in daylight. They and ε are means over polarisations. The film is free-standing and has that mean ε, and the sunlight is AM1.5G. The sphere is far smaller than the wavelength, and a value for a range is a mean over photon energy. The dip is the lowest clear local minimum from 390 to 750 nm, and its place is only rough.", "r²SCAN puts the filled d bands of Au too high, so any transitions from them begin too low, in a true metal by some tenths of an eV.", "The lowest plasmon is taken as the first energy at which ε₁ rises through zero with an ε₂ under 2, or under 5 if that zero is sharp. The strongest peak of energy loss can lie far higher. Over 8 eV ε₁ often grazes zero, so the plasmon can be many eV wide, and another zero could have counted. Its energy hasn't been tested against measurement."], "structure": {"cell": {"a": 5.699, "b": 8.121, "c": 17.263}, "sites": [["Ba", "4g", 0, 0.2393, 0], ["Ba", "8l", 0, 0.2534, 0.3295], ["Au", "2b", 0, 0.5, 0.5], ["Au", "4i", 0, 0, 0.1676], ["Au", "4j", 0.5, 0, 0.3331], ["Bi", "2c", 0.5, 0.5, 0]], "relaxed_in": "r²SCAN", "starting_structure": "a calculated one from the Alexandria database"}, "values": {"unscreened_plasma_energy_of_free_electrons_eV": 2.8, "least_unscreened_plasma_energy_over_polarisations_eV": 2.39, "polarisation_of_plasmon_and_onset": "along a", "lowest_plasmon_eV": 8.92, "interband_onset_eV": null, "reflectance_percent": {"450 nm": 33, "550 nm": 45, "633 nm": 47, "650 nm": 48}, "permittivity_at_633_nm": {"ε1": -1.7, "ε2": 11}, "dip_in_reflectance": {"wavelength_nm": 410, "reflectance_percent": 22}, "interband_ε2": {"0.5 eV": 45, "0.75 eV": 24, "1 eV": 13, "1.25 eV": 12, "1.5 eV": 15, "2 eV": 11, "3 eV": 4.2, "5 eV": 4.8}, "plasmonic_quality_−ε1/ε2_at_633_nm": 0.16, "colour_CIELAB": {"L*": 72, "a*": -2, "b*": 15, "C*": 15}, "sunlight_absorbed_by_an_opaque_piece_percent": 52, "daylight_through_a_10_nm_film_percent": 45, "width_of_hyperbolic_range_eV": 0.0, "absorption_of_a_small_sphere_in_water_um2_per_um3": {"400 to 700 nm": 29, "700 to 1350 nm": 9.7}, "mean_interband_ε2_from_800_to_2500_nm": 19}, "ground_state": {"method": "r²SCAN", "program": "dft", "energy_above_hull_meV_per_atom": 56, "magnetic_order": "none"}, "notes_on_the_results": {"notes": ["The free electrons' plasma energy is 2.80 eV (3.0 along a, 2.9 along b and 2.4 along c). The plasmon is given for light polarised along a, where the crystal conducts best. That polarisation's ε₁ first rises through zero at 2.69 eV, but with an ε₂ of 5.0 that is too damped to count as a plasmon. With such a loss a zero counts only if its width is under a fifth of its energy, and this one's width is 2.31 eV. The lowest zero that is sharp, or has little loss, is the plasmon at 8.92 eV.", "Up to 8 eV, the mean ε₂ of the transitions between bands has local peaks of 15 at 1.5 eV and 8.1 at 3.8 eV. For light polarised along a, the ε₂ of the transitions between bands is already over 1 at 0.3 eV, the lowest energy that is looked at, so no onset is given. A clear window, in which it stays under 1 just above the plasmon, is looked for only where the plasmon lies under 5 eV.", "At 633 nm, depending on the polarisation, it reflects 48% along a, 45% along b and 49% along c, a contrast of 4 points.", "Between 0.5 and 5 eV, a small sphere of it in water absorbs with its most prominent peak at 2.80 eV, where its cross-section for each volume is 39 μm² per μm³ and ε is −0.28 + 5.1i for the polarisation that absorbs most. By 5 eV that cross-section has risen further, to 74. The sphere's plasmon needs ε₁ near −3.5 and a small ε₂.", "From 4.29 eV to 5.34 eV, ε₁ is negative for one polarisation and positive for another, and that is the widest of several such stretches. But to count as hyperbolic it has to be larger in size than ε₂ in both, and no such range is 0.05 eV wide. Within that stretch it comes nearest at 5.10 eV, where ε is 0.29 + 4.4i along a, 0.50 + 4.5i along b and −0.50 + 4.8i along c."]}, "run_times": {"this_property": ["r²SCAN single point with independent-particle optics (12 atoms, 160 k-points, 80-point k-mesh for the optics, 224 bands, k·p interpolation between the k-points): 88 s on 4 vCPUs (AMD EPYC)."]}}